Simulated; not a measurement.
{"formula": "BaAg2SiTe3Se", "space_group": "P1", "property": "electric field gradients and quadrupole couplings", "method": {"name": "r²SCAN+rVV10", "program": "dft", "known_error": "In our tests on 74 crystals, 83 quadrupole couplings of various elements lay typically 10% from the measured ones, and within 25% four times in five, though small ones can be far off."}, "notes": ["The gradients are for atoms at rest. Vzz is the tensor's principal value of largest size. A coupling is the size of eQVzz/h, for the isotope's tabulated quadrupole moment Q (Stone, IAEA, INDC(NDS)-0833, 2021). A site's number counts its element's sites in the structure's order.", "Spin–orbit coupling is left out, which can move the gradients at and beside Te. In our tests it moved some heavy elements' by next to nothing, and Bi's in Bi₂Se₃ by over half.", "The remaining notes are on the crystal's structure and ground state.", "The ground state's two gaps alone don't show whether spin–orbit coupling has inverted the bands.", "r²SCAN+rVV10 puts Cu's and Ag's filled d levels too high, so such a compound's gap is typically 0.6 to 1.1 eV too narrow, and can close."], "caution": "Some of these results are doubtful; see the notes after them.", "structure": {"cell": {"a": 6.683, "b": 6.828, "c": 6.852, "alpha": 112.75, "beta": 113.96, "gamma": 100.95}, "sites": [["Ag", "1a", 0, 0, 0], ["Ag", "1a", 0.3298, 0.3334, 0.959], ["Ba", "1a", 0.1504, 0.6768, 0.4561], ["Si", "1a", 0.6837, 0.1622, 0.4627], ["Te", "1a", 0.3242, 0.8071, 0.0724], ["Te", "1a", 0.6249, 0.5151, 0.4632], ["Te", "1a", 0.6971, 0.1958, 0.8477], ["Se", "1a", 0.0277, 0.1531, 0.4764]], "relaxed_in": "r²SCAN+rVV10", "starting_structure": "a calculated one from the Open Quantum Materials Database"}, "values": {"sites": {"Ag1": {"Vzz_1e21_V_per_m2": -12.5, "asymmetry": 0.43}, "Ag2": {"Vzz_1e21_V_per_m2": -11.1, "asymmetry": 0.37}, "Ba": {"Vzz_1e21_V_per_m2": -2.86, "asymmetry": 0.53, "Vzz_axis": "towards a neighbouring Te", "isotope": "137Ba", "quadrupole_coupling_size_MHz": 16.3, "highest_NQR_line_MHz": 8.52}, "Si": {"Vzz_1e21_V_per_m2": -0.71, "asymmetry": 1.0}, "Te1": {"Vzz_1e21_V_per_m2": 39.9, "asymmetry": 0.69}, "Te2": {"Vzz_1e21_V_per_m2": 40.2, "asymmetry": 0.68}, "Te3": {"Vzz_1e21_V_per_m2": 39.6, "asymmetry": 0.77}, "Se": {"Vzz_1e21_V_per_m2": 24.4, "asymmetry": 0.69}}}, "ground_state": {"method": "r²SCAN+rVV10", "program": "dft", "energy_above_hull_meV_per_atom": 35, "magnetic_order": "none"}, "notes_on_the_results": {"notes": ["Where the asymmetry is near 1, Vzz's sign and axis say little."]}, "run_times": {"this_property": ["r²SCAN+rVV10 single point with electric field gradients (8 atoms, 180 k-points): 18 s on 16 vCPUs (AMD EPYC)."]}}